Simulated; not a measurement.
{"series": "Au adatoms on TiN(111), with different endings", "what_changes": "the surface's ending", "about": "These values are gathered from the members' own records, and the series may have further members that aren't given here. A pair of members is compared in the methods that have both. The methods disagree on it if two put it in opposite orders, each by more than any stated margin, and it's otherwise too close to tell if one is within that margin. Signs are counted likewise. A percentage is null where the mean size is within the margin. Agreement between methods doesn't show that they're right.", "quantities": [{"quantity": "barrier for hopping, in the easiest direction, in eV", "methods_and_checks": ["Plane-wave PAW in the DFT code. Sites and paths were searched on a learned potential that was corrected to each member's first method, and were converged in every semilocal one, while any hybrid's values are single points. A barrier for hopping is the highest saddle on the lowest route that was found from the adatom's lowest site to a copy of it, less that site's energy. On flat faces, mostly of metals, r²SCAN+rVV10's barriers have a median error of 26% against 87 measurements, which misses our mark of 20%. Only 9 of them weren't on metals."], "members": [{"member": "TiN(111), with a full layer of F in the places of the next N", "note": "Its own record lists a doubt, and the adatom is only metastable on the surface. A rearranged structure has an adsorption energy of -1.22 eV in r²SCAN+rVV10.", "r²SCAN+rVV10": 0.165, "rev-vdW-DF2": 0.212, "RPBE": 0.001}, {"member": "TiN(111), with a full layer of NH in the places of the next N", "note": "Its own record lists a doubt, and the adatom is only metastable on the surface. The search's lowest site opens no bond of the surface's caps. A separate start, with the atom inside one of the surface's bonds to H, ended with one N–H bond open, 0.84 eV lower in r²SCAN+rVV10. So any barriers are those of a metastable adatom, and the barrier to that reaction wasn't calculated. Any adsorption energy in this series is that of the opened structure.", "r²SCAN+rVV10": 0.02, "rev-vdW-DF2": 0.022, "RPBE": 0.012}, {"member": "TiN(111), with a full layer of O in the places of the next N", "note": "Its own record lists a doubt, and the adatom is only metastable on the surface. A rearranged structure has an adsorption energy of -1.91 eV in r²SCAN+rVV10.", "r²SCAN+rVV10": 0.08, "rev-vdW-DF2": 0.134, "RPBE": 0.055}, {"member": "bare TiN(111), ending in Ti", "note": "Its own record lists a doubt.", "rev-vdW-DF2": 0.141, "r²SCAN+rVV10": 0.138, "RPBE": 0.11}], "agreement": {"margin": 0.02, "all methods": {"on_each_member's_sign": {"agree": 2, "disagree": 0, "too_close_to_tell": 2}, "on_each_pair's_order": {"agree": 2, "disagree": 2, "too_close_to_tell": 2}}, "rev-vdW-DF2 against r²SCAN+rVV10": {"on_each_member's_sign": {"agree": 3, "disagree": 0, "too_close_to_tell": 1}, "on_each_pair's_order": {"agree": 5, "disagree": 0, "too_close_to_tell": 1}, "mean_difference": 0.0265, "mean_absolute_difference_as_percent_of_the_mean_size": 26.3, "mean_absolute_difference_in_changes_between_members_as_percent_of_their_mean_size": 40.6}, "RPBE against r²SCAN+rVV10": {"on_each_member's_sign": {"agree": 2, "disagree": 0, "too_close_to_tell": 2}, "on_each_pair's_order": {"agree": 3, "disagree": 2, "too_close_to_tell": 1}, "mean_difference": -0.0563, "mean_absolute_difference_as_percent_of_the_mean_size": 55.8, "mean_absolute_difference_in_changes_between_members_as_percent_of_their_mean_size": 95.5}}}, {"quantity": "adsorption energy, in eV", "methods_and_checks": ["Plane-wave PAW in the DFT code. Sites and paths were searched on a learned potential that was corrected to each member's first method, and were converged in every semilocal one, while any hybrid's values are single points. An adsorption energy is from the clean slab and the free atom, and is negative where the atom binds. Against 26 measured adsorption energies of metal atoms, nearly all on metals, r²SCAN+rVV10's median error is 26% (0.53 eV; always guessing the measured median gives 15%), and it binds too strongly in 21. That misses our mark of 10%."], "members": [{"member": "TiN(111), with a full layer of F in the places of the next N", "note": "Its own record lists a doubt, and the adatom is only metastable on the surface. A rearranged structure has an adsorption energy of -1.22 eV in r²SCAN+rVV10.", "r²SCAN+rVV10": -0.508, "rev-vdW-DF2": -0.258, "RPBE": -0.071}, {"member": "TiN(111), with a full layer of NH in the places of the next N", "note": "Its own record lists a doubt, and the adatom is only metastable on the surface. The search's lowest site opens no bond of the surface's caps. A separate start, with the atom inside one of the surface's bonds to H, ended with one N–H bond open, 0.84 eV lower in r²SCAN+rVV10. So any barriers are those of a metastable adatom, and the barrier to that reaction wasn't calculated. Any adsorption energy in this series is that of the opened structure.", "r²SCAN+rVV10": -2.547, "rev-vdW-DF2": -2.179, "RPBE": -1.56}, {"member": "TiN(111), with a full layer of O in the places of the next N", "note": "Its own record lists a doubt, and the adatom is only metastable on the surface. A rearranged structure has an adsorption energy of -1.91 eV in r²SCAN+rVV10.", "r²SCAN+rVV10": -0.601, "rev-vdW-DF2": -0.565, "RPBE": -0.047}, {"member": "bare TiN(111), ending in Ti", "note": "Its own record lists a doubt.", "rev-vdW-DF2": -4.325, "r²SCAN+rVV10": -4.537, "RPBE": -3.587}], "agreement": {"margin": 0.02, "all methods": {"on_each_member's_sign": {"agree": 4, "disagree": 0}, "on_each_pair's_order": {"agree": 5, "disagree": 1}}, "rev-vdW-DF2 against r²SCAN+rVV10": {"on_each_member's_sign": {"agree": 4, "disagree": 0}, "on_each_pair's_order": {"agree": 6, "disagree": 0}, "mean_difference": 0.217, "mean_absolute_difference_as_percent_of_the_mean_size": 10.6, "mean_absolute_difference_in_changes_between_members_as_percent_of_their_mean_size": 7.4}, "RPBE against r²SCAN+rVV10": {"on_each_member's_sign": {"agree": 4, "disagree": 0}, "on_each_pair's_order": {"agree": 5, "disagree": 1}, "mean_difference": 0.732, "mean_absolute_difference_as_percent_of_the_mean_size": 35.7, "mean_absolute_difference_in_changes_between_members_as_percent_of_their_mean_size": 14.6}}}]}